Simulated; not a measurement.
{"formula": "La4InSn3", "space_group": "Pmm2", "property": "magnetic moments under pressure", "method": {"name": "r²SCAN, from cells of slightly less and more volume with the shape and atoms relaxed, at 0 K", "program": "dft", "known_error": "In our tests of r²SCAN on three strongly magnetic metals, the net moment's fall with pressure was within 12% of the measured one in two of them, but three times too small in YFe₂, and in 29 crystals whose d ln m/d ln V was 1 or more, another meta-GGA found no magnetic order in half, and typically differed by a factor of two in the rest."}, "notes": ["The values leave out spin–orbit coupling."], "caution": "The crystal's structure or ground state is in some doubt; see the notes after the results.", "values": {"log_moment_slope_with_log_volume": -0.83, "hydrostatic_bulk_modulus_GPa": 56.4}, "structure": {"cell": {"a": 4.488, "b": 4.795, "c": 12.076}, "sites": [["La", "1a", 0, 0, 0], ["La", "1b", 0, 0.5, 0.4996], ["La", "1c", 0.5, 0, 0.2773], ["La", "1d", 0.5, 0.5, 0.7774], ["In", "1a", 0, 0, 0.7181], ["Sn", "1b", 0, 0.5, 0.2236], ["Sn", "1c", 0.5, 0, 0.5591], ["Sn", "1d", 0.5, 0.5, 0.0549]], "relaxed_in": "r²SCAN", "starting_structure": "a calculated one from the Alexandria database"}, "ground_state": {"method": "r²SCAN", "program": "dft", "energy_above_hull_meV_per_atom": 16, "magnetic_order": "antiferromagnetic", "kind_of_order_is_decided_in_this_method": false}, "notes_on_the_results": {"notes": ["With 2% less and more volume (steps of 0.02 in ln V), and the shape and atoms relaxed, in the same magnetic order, the pressure changes by +1.18 and −1.08 GPa, which is a bulk modulus of 56.4 GPa. Each 1% of volume changes a by 0.33%, b by 0.35% and c by 0.31%.", "The integral of the spin density's size, which is 0.22 μB per atom, changes by +1.53% when squeezed and by −1.77% when stretched, so d ln m/d ln V is −0.83.", "The remaining notes are on the crystal's structure and ground state.", "The magnetic order is undecided, since the lowest states are too close to rank with confidence. DFT often gives a metal weak moments that the real one lacks, so this one's may not be real."]}, "run_times": {"this_property": ["r²SCAN relaxation in a fixed cell, 6 runs (16 atoms, 180 k-points, spin-polarised): from 70 s (3 steps) to 5.2 min (4 steps) on 16 vCPUs, summing to 16 min."]}}